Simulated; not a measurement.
{"material": "amorphous SiO₂/largely crystalline HfO₂ with an oxide layer of 75% P and 25% Ga", "family": "dipole layers between amorphous silica and largely crystalline hafnia", "design": {"dopant": "P", "codopant": "Ga", "share": 25}, "added_cations_1e14_per_cm2": {"Ga": 1.81, "P": 5.44}, "method": "Learned potentials made this structure. NEP89 quenched the two films, and PET-MAD relaxed them, and then, with every mass set to 25 u, melted the middle of the stack at 5000 K, held it at 3200 K for 4.5 ps, cooled it to 1400 K in 9 ps and then to 100 K, and relaxed it. r²SCAN at 500 eV (PAW, Γ point, dipole correction) then relaxed it for up to 12 steps, towards 0.12 eV/Å. Atoms tagged 0 stayed where the potentials put them, and those tagged 2 moved as one body. The undoped stacks' and crystalline oxides' values were calculated beforehand in the DFT code, with the same PAW files. A threshold shift is the vacuum step of a blank, which is the same stack with a layer of HfO₂, less this stack's. In trials with P alone, no chain of bonds joined the silica to the hafnia in 3 of 16 cells. The shift of such a cell is that of two separate faces with the oxide between them, and not of a bonded gate stack.", "check_against_measurements": "This method missed its check: for six elements, differences between mean shifts were 0.32 V off, where 0.25 was allowed and predicting no change gives 0.44. That supports a large change's direction, and not its size. The other quantities are unchecked. No measured shift was compared for Ga. No measured shift was compared for P.", "limits": "There is no silicon channel, gate metal or fixed charge, and the layer was put at the interface by hand. The potentials have no explicit long-range electrostatics. PET-MAD's energies favour large dipoles more than r²SCAN's do, so it probably exaggerates differences between layers. The slab's free faces can set its gap. The melt's height is fixed by an assumed volume for each oxide, which the added thickness mostly repeats.", "note": "This is one small glass. Its step scatters from glass to glass by 0.6 to 1.2 V, depending on the layer, so only the mean of many is a prediction. A state's shares are as the DFT code divides it among the atoms, and another division would give other shares.", "zero_of_the_shifts": "The blank only adds HfO₂ to HfO₂, which should shift nothing, yet its vacuum step lies 0.26 ± 0.05 V from that of the stack with no layer, for an unknown cause. So the zero of these shifts is unsure by about that much, and those from the blank were mostly more negative than the measured ones.", "threshold_shift_of_all_cells_V": {"mean": -0.287, "standard_error": 0.1, "cells": 124, "mean_from_the_stack_with_no_layer": -0.021}, "r2SCAN": {"vacuum_step_hafnia_less_silica_eV": -0.408, "slab_gap_eV": 4.216, "highest_filled_state_shares": {"Si": 0.0, "O": 0.94, "Hf": 0.06, "P": 0.01, "Ga": 0.0}, "lowest_empty_state_shares": {"Si": 0.0, "O": 0.44, "Hf": 0.55, "P": 0.0, "Ga": 0.01}, "threshold_shift_V": -1.132, "largest_force_left_eV_per_angstrom": 0.083, "dopants": {"Ga": {"effective_coordination_number": 3.87, "oxygen_bond_angstrom": 1.833, "share_of_its_oxygens_on_Si": 0.12, "share_of_its_oxygens_on_Hf": 0.5}, "P": {"effective_coordination_number": 3.93, "oxygen_bond_angstrom": 1.535, "share_of_its_oxygens_on_Si": 0.13, "share_of_its_oxygens_on_Hf": 0.7}}, "Si_O_Si_bridges": 46, "oxygens_on_one_Si": 4, "O_O_bonds": 0}, "structure_from_the_learned_potentials": {"cell_angstrom": [10.5, 10.5, 31.0], "elements": "Si O Si O O O O Si Si Si O Si Si O O O O O Si O O O Si Si O O Si O O Si Si O Si O O O O O Si O O Si O O O O O Si Si O O O O Si Si O O O O O O Si Si O O O O Si O Si O O O Hf Hf O Hf Hf O Hf Hf O O O O O O O O O Hf Hf Hf O O O O O O O Hf Hf Hf Hf O O O O Hf O O O Hf O O Hf O O O O O Hf O O O O O Hf O O O O Hf O Hf Hf Hf Hf O O O O O Hf P O O P P O O O O Ga O O O P P O O O O O O P Ga O O O", "tags": "11111001000011011001110101010110000100111000010100101100000111001011101122211121121121111122211112121112121211111212221211212212111211111211122111111111111111111111111111", "positions_angstrom": [[6.407, 6.944, 10.006], [8.11, 9.866, 12.349], [0.705, 3.649, 10.825], [3.184, 0.929, 12.5], [7.16, 0.385, 10.13], [4.228, 0.771, 6.43], [3.615, 0.023, 8.784], [0.024, 6.515, 10.61], [8.544, 1.323, 6.546], [1.654, 8.799, 7.05], [7.317, 7.693, 6.527], [6.32, 3.353, 6.582], [7.912, 5.962, 12.19], [7.15, 3.156, 10.487], [10.498, 6.438, 8.971], [6.591, 5.945, 11.27], [9.089, 6.724, 11.334], [3.289, 8.769, 6.881], [4.272, 9.977, 7.399], [6.938, 8.343, 10.541], [0.385, 0.373, 12.666], [2.509, 5.831, 13.495], [1.027, 1.058, 6.261], [5.774, 2.938, 9.678], [3.034, 5.487, 8.447], [4.891, 1.936, 10.646], [7.544, 6.204, 7.17], [1.148, 7.522, 11.277], [8.376, 9.32, 8.41], [4.748, 1.017, 12.009], [8.406, 3.169, 11.467], [3.107, 3.1, 7.556], [0.102, 6.146, 7.391], [7.594, 2.522, 5.997], [7.888, 10.376, 6.13], [8.704, 1.846, 12.335], [9.104, 5.886, 6.862], [1.35, 9.315, 8.592], [1.678, 1.154, 11.983], [9.683, 0.137, 10.435], [9.676, 3.31, 10.465], [2.081, 4.222, 8.091], [1.308, 1.248, 7.867], [0.946, 4.78, 7.084], [2.177, 1.953, 5.483], [1.323, 2.744, 11.998], [8.712, 1.345, 8.19], [6.84, 9.759, 11.269], [7.343, 9.203, 7.13], [6.665, 4.953, 6.589], [5.718, 1.375, 13.255], [1.139, 9.95, 6.003], [5.302, 9.992, 11.681], [4.031, 5.63, 9.681], [8.544, 0.18, 9.314], [5.803, 9.532, 7.522], [6.145, 2.661, 8.06], [0.892, 7.412, 6.742], [7.179, 6.339, 8.748], [8.342, 4.44, 12.482], [1.524, 3.599, 9.461], [9.368, 0.397, 12.03], [2.012, 0.276, 8.978], [4.918, 3.121, 5.745], [3.234, 5.793, 11.067], [10.025, 1.533, 5.901], [1.72, 0.744, 10.438], [2.346, 6.703, 12.027], [4.964, 4.334, 9.693], [3.613, 2.255, 6.256], [4.865, 7.007, 9.552], [5.022, 6.486, 13.887], [2.087, 9.618, 23.668], [9.093, 7.947, 24.798], [0.354, 5.51, 23.19], [1.968, 3.038, 20.501], [9.159, 2.646, 22.607], [7.789, 6.681, 17.634], [9.102, 4.521, 23.696], [1.684, 7.67, 16.907], [5.632, 7.194, 20.631], [7.344, 6.702, 24.926], [2.405, 9.492, 16.533], [9.084, 3.256, 20.491], [5.591, 1.555, 24.373], [5.934, 2.623, 20.361], [5.444, 5.202, 19.986], [7.513, 6.018, 21.202], [8.66, 2.108, 16.643], [6.319, 7.456, 18.815], [3.834, 0.22, 24.205], [7.335, 0.219, 24.217], [5.59, 7.956, 24.792], [2.211, 0.214, 20.174], [3.882, 3.573, 22.078], [7.054, 0.337, 15.881], [0.335, 1.068, 18.315], [3.846, 9.142, 25.508], [7.138, 8.676, 21.12], [9.094, 1.551, 24.389], [0.662, 9.876, 19.37], [0.169, 1.668, 16.526], [3.6, 4.301, 20.026], [3.854, 5.514, 23.189], [5.319, 0.144, 19.932], [2.093, 1.555, 24.37], [7.323, 3.58, 22.286], [2.082, 7.048, 22.992], [7.252, 4.237, 20.061], [3.895, 1.001, 22.298], [6.181, 2.425, 16.956], [3.909, 8.408, 20.887], [2.025, 2.568, 22.563], [5.604, 4.528, 23.685], [3.22, 7.908, 12.87], [0.333, 0.217, 24.216], [5.584, 7.047, 22.986], [3.843, 6.7, 24.929], [0.216, 5.969, 21.18], [0.339, 9.137, 25.517], [9.169, 9.856, 20.089], [7.32, 0.02, 20.405], [7.333, 9.14, 25.517], [2.057, 5.472, 19.524], [2.103, 4.525, 23.687], [0.344, 6.696, 24.935], [7.399, 1.008, 22.224], [7.359, 5.512, 23.188], [0.355, 3.678, 22.233], [1.962, 8.113, 18.876], [9.095, 7.056, 19.134], [5.592, 9.62, 23.656], [5.129, 1.761, 18.562], [0.521, 8.521, 21.034], [0.4, 4.202, 20.057], [9.103, 7.784, 20.914], [5.595, 2.614, 22.579], [2.09, 7.95, 24.797], [4.076, 0.016, 15.041], [8.45, 8.398, 16.377], [0.318, 1.25, 22.433], [9.096, 7.044, 22.99], [9.087, 9.614, 23.671], [2.078, 7.237, 20.706], [6.346, 7.252, 14.495], [7.274, 0.828, 18.377], [0.044, 8.879, 17.592], [3.153, 0.264, 16.227], [0.058, 4.786, 16.728], [7.507, 6.738, 13.571], [2.131, 1.362, 15.921], [9.931, 10.413, 15.694], [6.13, 8.724, 14.232], [5.827, 0.09, 14.57], [6.492, 6.74, 15.878], [3.913, 3.241, 18.444], [1.308, 5.696, 16.76], [9.831, 8.963, 16.186], [7.354, 1.431, 16.916], [3.705, 6.054, 21.304], [0.67, 5.189, 11.335], [7.543, 4.819, 18.285], [3.995, 0.561, 17.467], [0.275, 3.608, 15.764], [9.336, 5.637, 16.479], [3.507, 6.914, 14.067], [3.778, 10.228, 20.831], [0.289, 8.044, 15.397], [3.267, 7.282, 15.481], [10.491, 4.061, 18.116]]}, "structure_after_r2SCAN": {"cell_angstrom": [10.5, 10.5, 31.0], "elements": "Si O Si O O O O Si Si Si O Si Si O O O O O Si O O O Si Si O O Si O O Si Si O Si O O O O O Si O O Si O O O O O Si Si O O O O Si Si O O O O O O Si Si O O O O Si O Si O O O Hf Hf O Hf Hf O Hf Hf O O O O O O O O O Hf Hf Hf O O O O O O O Hf Hf Hf Hf O O O O Hf O O O Hf O O Hf O O O O O Hf O O O O O Hf O O O O Hf O Hf Hf Hf Hf O O O O O Hf P O O P P O O O O Ga O O O P P O O O O O O P Ga O O O", "tags": "11111001000011011001110101010110000100111000010100101100000111001011101122211121121121111122211112121112121211111212221211212212111211111211122111111111111111111111111111", "positions_angstrom": [[6.402, 6.983, 9.992], [8.096, 9.927, 12.338], [0.671, 3.689, 10.811], [3.183, 0.997, 12.467], [7.156, 0.41, 10.109], [4.228, 0.771, 6.43], [3.615, 0.023, 8.784], [0.011, 6.537, 10.609], [8.544, 1.323, 6.546], [1.654, 8.799, 7.05], [7.317, 7.693, 6.527], [6.32, 3.353, 6.582], [7.885, 6.032, 12.19], [7.118, 3.176, 10.507], [10.498, 6.438, 8.971], [6.566, 5.998, 11.264], [9.074, 6.761, 11.321], [3.289, 8.769, 6.881], [4.272, 9.977, 7.399], [6.924, 8.385, 10.534], [0.387, 0.396, 12.653], [2.504, 6.133, 13.504], [1.027, 1.058, 6.261], [5.763, 2.975, 9.665], [3.034, 5.487, 8.447], [4.838, 1.962, 10.557], [7.544, 6.204, 7.17], [1.126, 7.58, 11.229], [8.376, 9.32, 8.41], [4.733, 1.082, 11.943], [8.38, 3.226, 11.479], [3.107, 3.1, 7.556], [0.102, 6.146, 7.391], [7.594, 2.522, 5.997], [7.888, 10.376, 6.13], [8.727, 1.903, 12.335], [9.104, 5.886, 6.862], [1.35, 9.315, 8.592], [1.667, 1.189, 11.97], [9.678, 0.162, 10.435], [9.634, 3.379, 10.454], [2.081, 4.222, 8.091], [1.308, 1.248, 7.867], [0.946, 4.78, 7.084], [2.177, 1.953, 5.483], [1.281, 2.771, 11.978], [8.712, 1.345, 8.19], [6.824, 9.806, 11.264], [7.343, 9.203, 7.13], [6.665, 4.953, 6.589], [5.75, 1.523, 13.114], [1.139, 9.95, 6.003], [5.283, 10.053, 11.648], [4.03, 5.672, 9.676], [8.544, 0.18, 9.314], [5.803, 9.532, 7.522], [6.145, 2.661, 8.06], [0.892, 7.412, 6.742], [7.179, 6.339, 8.748], [8.296, 4.502, 12.494], [1.507, 3.608, 9.455], [9.366, 0.44, 12.031], [2.012, 0.276, 8.978], [4.918, 3.121, 5.745], [3.233, 5.885, 11.059], [10.025, 1.533, 5.901], [1.714, 0.762, 10.428], [2.382, 6.875, 11.975], [4.97, 4.383, 9.69], [3.613, 2.255, 6.256], [4.866, 7.046, 9.512], [4.995, 6.755, 13.871], [2.164, 10.174, 23.592], [9.17, 8.503, 24.722], [0.43, 6.066, 23.114], [2.062, 3.582, 20.422], [9.244, 3.203, 22.551], [7.783, 7.143, 17.588], [9.179, 5.077, 23.62], [1.682, 8.177, 16.834], [5.666, 7.718, 20.59], [7.42, 7.258, 24.85], [2.434, 9.999, 16.538], [9.189, 3.774, 20.45], [5.668, 2.111, 24.297], [6.188, 3.003, 20.241], [5.561, 5.63, 20.21], [7.644, 6.586, 21.136], [8.686, 2.562, 16.441], [6.251, 7.86, 18.733], [3.911, 0.775, 24.129], [7.412, 0.775, 24.141], [5.667, 8.511, 24.716], [2.193, 0.738, 20.094], [3.968, 4.101, 22.011], [7.125, 0.72, 15.752], [0.419, 1.553, 18.064], [3.922, 9.697, 25.432], [7.134, 9.25, 20.978], [9.17, 2.107, 24.312], [0.663, 10.406, 19.26], [0.19, 2.089, 16.287], [3.653, 4.866, 19.985], [3.93, 6.07, 23.112], [5.311, 0.658, 19.74], [2.169, 2.111, 24.294], [7.404, 4.129, 22.228], [2.159, 7.604, 22.916], [7.361, 4.728, 20.021], [3.966, 1.526, 22.201], [6.205, 2.846, 16.711], [3.936, 8.963, 20.795], [2.107, 3.114, 22.499], [5.68, 5.083, 23.609], [3.256, 8.136, 12.71], [0.409, 0.773, 24.14], [5.66, 7.603, 22.91], [3.92, 7.256, 24.853], [0.277, 6.516, 21.107], [0.416, 9.693, 25.441], [9.175, 10.462, 20.003], [7.32, 0.627, 20.298], [7.409, 9.696, 25.441], [2.113, 6.026, 19.437], [2.179, 5.081, 23.611], [0.42, 7.252, 24.859], [7.447, 1.541, 22.166], [7.435, 6.067, 23.112], [0.446, 4.228, 22.17], [1.935, 8.654, 18.796], [9.07, 7.62, 19.049], [5.669, 10.176, 23.58], [5.211, 2.302, 18.402], [0.517, 9.068, 20.938], [0.485, 4.753, 20.012], [9.092, 8.346, 20.838], [5.688, 3.149, 22.508], [2.166, 8.506, 24.721], [4.153, 0.328, 15.007], [8.432, 8.815, 16.253], [0.4, 1.808, 22.365], [9.173, 7.6, 22.914], [9.164, 10.17, 23.595], [2.099, 7.804, 20.628], [6.345, 7.492, 14.442], [7.314, 1.325, 18.209], [0.01, 9.362, 17.48], [3.161, 0.745, 16.086], [0.059, 5.289, 16.691], [7.472, 6.893, 13.525], [2.12, 1.743, 15.563], [9.888, 10.824, 15.523], [6.17, 8.962, 14.147], [5.888, 0.334, 14.504], [6.485, 7.035, 15.84], [4.138, 3.885, 18.403], [1.305, 6.206, 16.683], [9.809, 9.394, 16.07], [7.389, 1.871, 16.732], [3.726, 6.62, 21.221], [0.657, 5.22, 11.326], [7.508, 5.286, 18.217], [3.904, 1.28, 17.305], [0.313, 4.089, 15.761], [9.325, 6.106, 16.395], [3.5, 7.251, 14.004], [3.794, 10.783, 20.704], [0.298, 8.489, 15.304], [3.245, 7.779, 15.357], [10.468, 4.665, 18.111]]}, "run_times": ["melt and quench of 2 cells with the learned potential PET-MAD, 64 runs (170 atoms): 2,056 to 5,456 s each on 4 vCPUs (AMD EPYC, Intel Xeon).", "r²SCAN relaxation, 127 runs (170 atoms): 117 to 1,226 s each on 16 vCPUs (AMD EPYC, Intel Xeon).", "HSE06 single point, 4 runs (170 atoms): 515 to 1,251 s each on 16 vCPUs (AMD EPYC, Intel Xeon)."]}